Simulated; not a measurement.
{"material": "amorphous Al₀.₇Hf₀.₃O₁N₀.₄₃ on 4H-SiC", "family": "amorphous insulators on GaN and silicon carbide", "design": {"channel": "4H-SiC", "host": "Al", "guest": "Hf", "share": 0.3, "nitrogen": 0.3}, "what": "one periodic stack of amorphous Al₀.₇Hf₀.₃O₁N₀.₄₃ and 4H-SiC(0001), with two interfaces", "formula": "Al33Hf14C120H24N23O55Si120", "method": "Quenched from the melt with the learned potential PET-MAD, and partly relaxed in r²SCAN with the channel's inner planes held. The barriers use this stack's line-up, HSE06 edges for the channel, and dielectric-dependent PBE0 edges for the vibrating glass. The channel is two mirrored halves, whose backs are capped with hydrogen and face each other across a gap.", "check_against_measurements": {"summary": "Barriers for holes were compared with 18 photoemission values from three groups, mostly of simple oxides on GaN. A change of insulator within one group's values was 0.63 eV off, against 1.03 eV for predicting no change, but among the metal oxides alone it was hardly better than predicting no change. Barriers for electrons failed the same check (1.6 eV off, no better than no change), and oxynitrides, the interface's own dipole and the other properties are unchecked.", "properties": {"barrier for holes": {"bar": "missed, with an error in a change of 0.63 eV, where 0.5 was allowed and predicting no change gives 1.03", "least_change_taken_as_resolved": "0.65 eV"}}, "failed": {"barrier for electrons": "an error in a change of 1.63 eV, against a bar of 0.50 and 1.60 for predicting no change"}}, "known_limit": "Against 12 measured cases on GaN and SiC, ten of this method's conduction edges were within about 0.8 eV, as often high as low. MgO's was about 3 eV too low, and that of an oxide of Al and Ti 1.5 eV too high. So a change in the barrier for electrons between insulators was no better than predicting none.", "caveats": ["By our own rule, a cell is partly crystallised if its cations' strongest Bragg peak is over half a perfect crystal's. Glassy ones have 0.15 to 0.4 of it, and some lie between.", "The hybrid's gaps of these glasses can miss those of real films by about 2 eV either way. Silica's is 9.9 eV against a measured 8.9 (Afanas'ev and Stesmans, 2000), and MgO's barriers on GaN are 2.3 eV for holes and 0.1 for electrons, against a measured 1.2 and 2.8 (Supardan and colleagues, 2019)."], "against_photoemission": "This very pair wasn't compared. In the check's Al₂Hf₂O₇ on 4H-SiC, the insulator's conduction edge over the channel's valence edge is 0.24 eV below one group's measured value, and the barrier for holes is 1.01 eV above one group's measured value. Nitrogen moves the valence edge, and this design may miss by another amount.", "quench_ps": 13.8, "partly_crystallised": false, "strongest_bragg_peak_of_the_cations": 0.23, "barriers_ev": {"electrons": -0.049, "holes": 1.975}, "r2scan_gap_at_one_k_point_ev": 2.548, "largest_force_left_ev_angstrom": 0.11, "structure_from_learned_potential": {"lattice_angstrom": [[9.228, 5.328, 0.0], [-9.228, 5.328, 0.0], [0.0, 0.0, 45.176]], "sites_fractional": [["Si", 0.0011, 0.5008, 0.6061], ["Si", 0.1701, 0.8406, 0.6067], ["Si", 0.9962, 0.003, 0.6054], ["Si", 0.1667, 0.3374, 0.6074], ["Si", 0.3376, 0.6719, 0.6079], ["Si", 0.334, 0.172, 0.6093], ["Si", 0.5053, 0.5031, 0.6075], ["Si", 0.6675, 0.8333, 0.6054], ["Si", 0.4987, 0.0031, 0.6066], ["Si", 0.6665, 0.3359, 0.6055], ["Si", 0.8408, 0.675, 0.6089], ["Si", 0.831, 0.1679, 0.6058], ["C", 0.1677, 0.6698, 0.5936], ["C", 0.3344, 0.0061, 0.5929], ["C", 0.1672, 0.1706, 0.5938], ["C", 0.3361, 0.5025, 0.5939], ["C", 0.5017, 0.8367, 0.5928], ["C", 0.4997, 0.3354, 0.5932], ["C", 0.6701, 0.6681, 0.593], ["C", 0.8306, 0.0011, 0.5915], ["C", 0.6648, 0.1693, 0.5921], ["C", 0.8355, 0.504, 0.5936], ["C", 0.0028, 0.8381, 0.5926], ["C", 0.001, 0.3354, 0.5922], ["Si", 0.1668, 0.6671, 0.5513], ["Si", 0.3334, 0.0014, 0.5512], ["Si", 0.1672, 0.1676, 0.5514], ["Si", 0.3339, 0.5004, 0.5515], ["Si", 0.5001, 0.8338, 0.551], ["Si", 0.4994, 0.3332, 0.5512], ["Si", 0.6673, 0.6666, 0.5511], ["Si", 0.8326, 1.0, 0.5504], ["Si", 0.666, 0.1669, 0.5507], ["Si", 0.8338, 0.501, 0.5512], ["Si", 0.0003, 0.8338, 0.551], ["Si", 0.0004, 0.3337, 0.5508], ["C", 0.1667, 0.5, 0.5371], ["C", 0.3333, 0.8333, 0.5371], ["C", 0.1667, 1.0, 0.5371], ["C", 0.3333, 0.3333, 0.5371], ["C", 0.5, 0.6667, 0.5371], ["C", 0.5, 0.1667, 0.5371], ["C", 0.6667, 0.5, 0.5371], ["C", 0.8333, 0.8333, 0.5371], ["C", 0.6667, 1.0, 0.5371], ["C", 0.8333, 0.3333, 0.5371], ["C", 0.0, 0.6667, 0.5371], ["C", 0.0, 0.1667, 0.5371], ["Si", 0.1667, 0.5, 0.4951], ["Si", 0.3333, 0.8333, 0.4951], ["Si", 0.1667, 1.0, 0.4951], ["Si", 0.3333, 0.3333, 0.4951], ["Si", 0.5, 0.6667, 0.4951], ["Si", 0.5, 0.1667, 0.4951], ["Si", 0.6667, 0.5, 0.4951], ["Si", 0.8333, 0.8333, 0.4951], ["Si", 0.6667, 1.0, 0.4951], ["Si", 0.8333, 0.3333, 0.4951], ["Si", 0.0, 0.6667, 0.4951], ["Si", 0.0, 0.1667, 0.4951], ["C", 0.1667, 0.6667, 0.4812], ["C", 0.3333, 0.0, 0.4812], ["C", 0.1667, 0.1667, 0.4812], ["C", 0.3333, 0.5, 0.4812], ["C", 0.5, 0.8333, 0.4812], ["C", 0.5, 0.3333, 0.4812], ["C", 0.6667, 0.6667, 0.4812], ["C", 0.8333, 0.0, 0.4812], ["C", 0.6667, 0.1667, 0.4812], ["C", 0.8333, 0.5, 0.4812], ["C", 0.0, 0.8333, 0.4812], ["C", 0.0, 0.3333, 0.4812], ["Si", 0.1667, 0.6667, 0.4394], ["Si", 0.3333, 0.0, 0.4394], ["Si", 0.1667, 0.1667, 0.4394], ["Si", 0.3333, 0.5, 0.4394], ["Si", 0.5, 0.8333, 0.4394], ["Si", 0.5, 0.3333, 0.4394], ["Si", 0.6667, 0.6667, 0.4394], ["Si", 0.8333, 0.0, 0.4394], ["Si", 0.6667, 0.1667, 0.4394], ["Si", 0.8333, 0.5, 0.4394], ["Si", 0.0, 0.8333, 0.4394], ["Si", 0.0, 0.3333, 0.4394], ["C", 1.0, 0.5, 0.4256], ["C", 0.1667, 0.8333, 0.4256], ["C", 0.0, 0.0, 0.4256], ["C", 0.1667, 0.3333, 0.4256], ["C", 0.3333, 0.6667, 0.4256], ["C", 0.3333, 0.1667, 0.4256], ["C", 0.5, 0.5, 0.4256], ["C", 0.6667, 0.8333, 0.4256], ["C", 0.5, 1.0, 0.4256], ["C", 0.6667, 0.3333, 0.4256], ["C", 0.8333, 0.6667, 0.4256], ["C", 0.8333, 0.1667, 0.4256], ["Si", 1.0, 0.5, 0.3837], ["Si", 0.1667, 0.8333, 0.3837], ["Si", 0.0, 0.0, 0.3837], ["Si", 0.1667, 0.3333, 0.3837], ["Si", 0.3333, 0.6667, 0.3837], ["Si", 0.3333, 0.1667, 0.3837], ["Si", 0.5, 0.5, 0.3837], ["Si", 0.6667, 0.8333, 0.3837], ["Si", 0.5, 1.0, 0.3837], ["Si", 0.6667, 0.3333, 0.3837], ["Si", 0.8333, 0.6667, 0.3837], ["Si", 0.8333, 0.1667, 0.3837], ["C", 0.1667, 0.6667, 0.3697], ["C", 0.3333, 0.0, 0.3697], ["C", 0.1667, 0.1667, 0.3697], ["C", 0.3333, 0.5, 0.3697], ["C", 0.5, 0.8333, 0.3697], ["C", 0.5, 0.3333, 0.3697], ["C", 0.6667, 0.6667, 0.3697], ["C", 0.8333, 0.0, 0.3697], ["C", 0.6667, 0.1667, 0.3697], ["C", 0.8333, 0.5, 0.3697], ["C", 0.0, 0.8333, 0.3697], ["C", 0.0, 0.3333, 0.3697], ["H", 0.1667, 0.6667, 0.346], ["H", 0.3333, 0.0, 0.346], ["H", 0.1667, 0.1667, 0.346], ["H", 0.3333, 0.5, 0.346], ["H", 0.5, 0.8333, 0.346], ["H", 0.5, 0.3333, 0.346], ["H", 0.6667, 0.6667, 0.346], ["H", 0.8333, 0.0, 0.346], ["H", 0.6667, 0.1667, 0.346], ["H", 0.8333, 0.5, 0.346], ["H", 0.0, 0.8333, 0.346], ["H", 0.0, 0.3333, 0.346], ["Si", 0.002, 0.5005, 0.003], ["Si", 0.1677, 0.8326, 0.9985], ["Si", 0.0027, 0.0033, 0.9984], ["Si", 0.1704, 0.335, 0.0024], ["Si", 0.3341, 0.6713, 0.0004], ["Si", 0.3355, 0.1691, 0.0002], ["Si", 0.4986, 0.5018, 0.9989], ["Si", 0.6673, 0.837, 0.9966], ["Si", 0.5001, 0.0048, 0.0008], ["Si", 0.6704, 0.3397, 0.9985], ["Si", 0.8324, 0.6672, 0.9974], ["Si", 0.8354, 0.1708, 0.9999], ["C", 0.1686, 0.6704, 0.0146], ["C", 0.3314, 0.9995, 0.0138], ["C", 0.1673, 0.1657, 0.0147], ["C", 0.3357, 0.5052, 0.0141], ["C", 0.503, 0.837, 0.0132], ["C", 0.5024, 0.337, 0.0135], ["C", 0.6674, 0.67, 0.0117], ["C", 0.8338, 0.0008, 0.0125], ["C", 0.6682, 0.1715, 0.0132], ["C", 0.8347, 0.5044, 0.0137], ["C", 0.0, 0.8336, 0.0117], ["C", 0.0014, 0.3336, 0.0153], ["Si", 0.1674, 0.668, 0.056], ["Si", 0.3324, 0.9995, 0.0556], ["Si", 0.1664, 0.1658, 0.0559], ["Si", 0.3342, 0.5012, 0.0558], ["Si", 0.5012, 0.8339, 0.0553], ["Si", 0.5006, 0.3342, 0.0553], ["Si", 0.6671, 0.6676, 0.0546], ["Si", 0.8332, 0.9997, 0.0549], ["Si", 0.6669, 0.1678, 0.0554], ["Si", 0.8328, 0.5011, 0.0556], ["Si", 0.9999, 0.8332, 0.0548], ["Si", 0.9999, 0.3328, 0.0564], ["C", 0.1667, 0.5, 0.0695], ["C", 0.3333, 0.8333, 0.0695], ["C", 0.1667, 1.0, 0.0695], ["C", 0.3333, 0.3333, 0.0695], ["C", 0.5, 0.6667, 0.0695], ["C", 0.5, 0.1667, 0.0695], ["C", 0.6667, 0.5, 0.0695], ["C", 0.8333, 0.8333, 0.0695], ["C", 0.6667, 1.0, 0.0695], ["C", 0.8333, 0.3333, 0.0695], ["C", 0.0, 0.6667, 0.0695], ["C", 0.0, 0.1667, 0.0695], ["Si", 0.1667, 0.5, 0.1115], ["Si", 0.3333, 0.8333, 0.1115], ["Si", 0.1667, 1.0, 0.1115], ["Si", 0.3333, 0.3333, 0.1115], ["Si", 0.5, 0.6667, 0.1115], ["Si", 0.5, 0.1667, 0.1115], ["Si", 0.6667, 0.5, 0.1115], ["Si", 0.8333, 0.8333, 0.1115], ["Si", 0.6667, 1.0, 0.1115], ["Si", 0.8333, 0.3333, 0.1115], ["Si", 0.0, 0.6667, 0.1115], ["Si", 0.0, 0.1667, 0.1115], ["C", 0.1667, 0.6667, 0.1254], ["C", 0.3333, 0.0, 0.1254], ["C", 0.1667, 0.1667, 0.1254], ["C", 0.3333, 0.5, 0.1254], ["C", 0.5, 0.8333, 0.1254], ["C", 0.5, 0.3333, 0.1254], ["C", 0.6667, 0.6667, 0.1254], ["C", 0.8333, 0.0, 0.1254], ["C", 0.6667, 0.1667, 0.1254], ["C", 0.8333, 0.5, 0.1254], ["C", 0.0, 0.8333, 0.1254], ["C", 0.0, 0.3333, 0.1254], ["Si", 0.1667, 0.6667, 0.1672], ["Si", 0.3333, 0.0, 0.1672], ["Si", 0.1667, 0.1667, 0.1672], ["Si", 0.3333, 0.5, 0.1672], ["Si", 0.5, 0.8333, 0.1672], ["Si", 0.5, 0.3333, 0.1672], ["Si", 0.6667, 0.6667, 0.1672], ["Si", 0.8333, 0.0, 0.1672], ["Si", 0.6667, 0.1667, 0.1672], ["Si", 0.8333, 0.5, 0.1672], ["Si", 0.0, 0.8333, 0.1672], ["Si", 0.0, 0.3333, 0.1672], ["C", 1.0, 0.5, 0.181], ["C", 0.1667, 0.8333, 0.181], ["C", 0.0, 0.0, 0.181], ["C", 0.1667, 0.3333, 0.181], ["C", 0.3333, 0.6667, 0.181], ["C", 0.3333, 0.1667, 0.181], ["C", 0.5, 0.5, 0.181], ["C", 0.6667, 0.8333, 0.181], ["C", 0.5, 1.0, 0.181], ["C", 0.6667, 0.3333, 0.181], ["C", 0.8333, 0.6667, 0.181], ["C", 0.8333, 0.1667, 0.181], ["Si", 1.0, 0.5, 0.2229], ["Si", 0.1667, 0.8333, 0.2229], ["Si", 0.0, 0.0, 0.2229], ["Si", 0.1667, 0.3333, 0.2229], ["Si", 0.3333, 0.6667, 0.2229], ["Si", 0.3333, 0.1667, 0.2229], ["Si", 0.5, 0.5, 0.2229], ["Si", 0.6667, 0.8333, 0.2229], ["Si", 0.5, 1.0, 0.2229], ["Si", 0.6667, 0.3333, 0.2229], ["Si", 0.8333, 0.6667, 0.2229], ["Si", 0.8333, 0.1667, 0.2229], ["C", 0.1667, 0.6667, 0.2369], ["C", 0.3333, 0.0, 0.2369], ["C", 0.1667, 0.1667, 0.2369], ["C", 0.3333, 0.5, 0.2369], ["C", 0.5, 0.8333, 0.2369], ["C", 0.5, 0.3333, 0.2369], ["C", 0.6667, 0.6667, 0.2369], ["C", 0.8333, 0.0, 0.2369], ["C", 0.6667, 0.1667, 0.2369], ["C", 0.8333, 0.5, 0.2369], ["C", 0.0, 0.8333, 0.2369], ["C", 0.0, 0.3333, 0.2369], ["H", 0.1667, 0.6667, 0.2606], ["H", 0.3333, 0.0, 0.2606], ["H", 0.1667, 0.1667, 0.2606], ["H", 0.3333, 0.5, 0.2606], ["H", 0.5, 0.8333, 0.2606], ["H", 0.5, 0.3333, 0.2606], ["H", 0.6667, 0.6667, 0.2606], ["H", 0.8333, 0.0, 0.2606], ["H", 0.6667, 0.1667, 0.2606], ["H", 0.8333, 0.5, 0.2606], ["H", 0.0, 0.8333, 0.2606], ["H", 0.0, 0.3333, 0.2606], ["O", 0.5348, 0.5052, 0.644], ["Al", 0.178, 0.5158, 0.6604], ["Hf", 0.3971, 0.3294, 0.9349], ["N", 0.7565, 0.6196, 0.749], ["O", 0.8507, 0.181, 0.964], ["Hf", 0.8361, 0.5251, 0.7138], ["Al", 0.3373, 0.0181, 0.7753], ["O", 0.7313, 0.4521, 0.8096], ["N", 0.9354, 0.5562, 0.9126], ["N", 0.0059, 0.0053, 0.9592], ["Al", 0.4035, 0.6773, 0.877], ["Al", 0.1363, 0.3264, 0.8184], ["Hf", 0.2516, 0.4623, 0.7271], ["O", 0.5098, 0.0471, 0.8422], ["N", 0.2708, 0.8533, 0.7993], ["Al", 0.8448, 0.7998, 0.7712], ["Al", 0.5246, 0.3327, 0.6668], ["O", 0.4785, 0.9893, 0.6428], ["Al", 0.72, 0.9962, 0.881], ["O", 0.0575, 0.2936, 0.751], ["Al", 0.1228, 0.5932, 0.8424], ["N", 0.1413, 0.9778, 0.6908], ["N", 0.5946, 0.3983, 0.9074], ["N", 0.3368, 0.6733, 0.6454], ["O", 0.112, 0.4139, 0.9188], ["O", 0.999, 0.4803, 0.6437], ["O", 0.2201, 0.2907, 0.7045], ["O", 0.6396, 0.4946, 0.6926], ["N", 0.9082, 0.4647, 0.7544], ["O", 0.0148, 0.1632, 0.7992], ["Al", 0.7615, 0.4979, 0.9358], ["O", 0.3632, 0.0808, 0.9071], ["O", 0.6722, 0.3368, 0.6429], ["O", 0.6883, 0.6509, 0.8434], ["N", 0.3603, 0.883, 0.6954], ["O", 0.4214, 0.5828, 0.7011], ["O", 0.8235, 0.6638, 0.9596], ["Al", 0.8115, 0.5331, 0.7757], ["O", 0.5865, 0.8048, 0.8699], ["Al", 0.8291, 0.6224, 0.8292], ["Al", 0.8784, 0.2744, 0.7563], ["N", 0.2316, 0.1102, 0.7605], ["N", 0.1477, 0.2393, 0.8552], ["O", 0.4863, 0.4953, 0.9627], ["Al", 0.6855, 0.6648, 0.6638], ["O", 0.4922, 0.0033, 0.9645], ["Hf", 0.5592, 0.059, 0.7137], ["O", 0.141, 0.8106, 0.7437], ["O", 0.1666, 0.8254, 0.9605], ["O", 0.6029, 0.0333, 0.9028], ["Al", 0.0228, 0.8053, 0.6678], ["Al", 0.403, 0.8718, 0.8266], ["O", 0.3301, 0.687, 0.9637], ["Al", 0.6028, 0.5501, 0.8817], ["Hf", 0.1414, 0.6681, 0.7761], ["Al", 0.7908, 0.9557, 0.7207], ["O", 0.7841, 0.8753, 0.7999], ["O", 0.9195, 0.0672, 0.6918], ["Al", 0.3241, 0.0168, 0.671], ["N", 0.9646, 0.6233, 0.8538], ["Al", 0.8294, 0.0635, 0.8072], ["O", 0.0166, 0.68, 0.6956], ["N", 0.9407, 0.9546, 0.7459], ["Al", 0.1134, 0.9583, 0.7313], ["Hf", 0.5856, 0.6203, 0.7262], ["O", 0.6163, 0.8132, 0.7456], ["Al", 0.374, 0.2935, 0.7759], ["Al", 0.6605, 0.8089, 0.8319], ["Hf", 0.016, 0.2042, 0.9395], ["Hf", 0.1383, 0.5993, 0.9349], ["Al", 0.0654, 0.1338, 0.7625], ["N", 0.8807, 0.0391, 0.9035], ["O", 0.7612, 0.1126, 0.7356], ["O", 0.1784, 0.3296, 0.9668], ["Hf", 0.5056, 0.8715, 0.938], ["N", 0.3981, 0.4977, 0.8754], ["O", 0.52, 0.8202, 0.8069], ["O", 0.3168, 0.3526, 0.8088], ["N", 0.8534, 0.6941, 0.6465], ["Hf", 0.5437, 0.1929, 0.8872], ["O", 0.4773, 0.2072, 0.7888], ["Al", 0.457, 0.8397, 0.6664], ["N", 0.3373, 0.1684, 0.9628], ["O", 0.9184, 0.71, 0.7954], ["Hf", 0.1283, 0.1516, 0.6735], ["O", 0.4196, 0.4438, 0.7521], ["O", 0.3426, 0.7212, 0.9095], ["O", 0.1742, 0.8577, 0.6432], ["O", 0.0737, 0.4492, 0.8675], ["O", 0.8003, 0.3426, 0.6956], ["O", 0.1553, 0.5414, 0.6982], ["O", 0.7706, 0.0115, 0.8432], ["O", 0.1645, 0.3484, 0.6446], ["Hf", 0.8369, 0.8573, 0.932], ["Hf", 0.6315, 0.2358, 0.8203], ["Al", 0.7979, 0.0057, 0.6614], ["O", 0.7506, 0.3002, 0.8623], ["Al", 0.2037, 0.7277, 0.7131], ["N", 0.8206, 0.1664, 0.6429], ["O", 0.9764, 0.0091, 0.6413], ["O", 0.6849, 0.3603, 0.9627], ["O", 0.123, 0.4964, 0.8096], ["N", 0.2909, 0.6647, 0.751], ["Al", 0.9491, 0.7129, 0.8899], ["Al", 0.8256, 0.3236, 0.6585], ["Al", 0.3511, 0.3312, 0.8477], ["O", 0.7658, 0.6875, 0.8999], ["O", 0.4905, 0.1786, 0.6922], ["O", 0.3057, 0.7203, 0.8507], ["N", 0.1944, 0.2182, 0.9124], ["O", 0.6729, 0.8282, 0.6427], ["N", 0.0465, 0.904, 0.8993], ["N", 0.3391, 0.1836, 0.6479], ["Al", 0.1873, 0.3713, 0.8869], ["O", 0.7344, 0.7752, 0.6973], ["N", 0.6629, 0.8409, 0.9568], ["Hf", 0.1905, 0.9997, 0.9354], ["O", 0.4699, 0.9854, 0.755], ["Al", 0.0624, 0.0801, 0.885], ["Al", 0.4709, 0.8166, 0.7661], ["Al", 0.9089, 0.45, 0.8776], ["O", 0.6356, 0.9556, 0.6869], ["O", 0.0119, 0.5019, 0.9673], ["O", 0.7761, 0.192, 0.7943], ["O", 0.4881, 0.2844, 0.8507]]}, "structure_after_r2scan": {"lattice_angstrom": [[9.228, 5.328, 0.0], [-9.228, 5.328, 0.0], [0.0, 0.0, 45.176]], "sites_fractional": [["Si", 0.9997, 0.4968, 0.6061], ["Si", 0.1685, 0.8362, 0.6063], ["Si", 0.9951, 0.9996, 0.6052], ["Si", 0.1657, 0.3335, 0.6073], ["Si", 0.3356, 0.6673, 0.608], ["Si", 0.3328, 0.1677, 0.6093], ["Si", 0.5042, 0.4997, 0.6075], ["Si", 0.6663, 0.8299, 0.6051], ["Si", 0.4965, 0.9987, 0.6067], ["Si", 0.6654, 0.3323, 0.6056], ["Si", 0.8396, 0.6712, 0.6088], ["Si", 0.83, 0.1643, 0.606], ["C", 0.1664, 0.6662, 0.5937], ["C", 0.3331, 0.0023, 0.593], ["C", 0.1664, 0.1672, 0.5939], ["C", 0.3352, 0.4992, 0.5939], ["C", 0.5004, 0.8335, 0.593], ["C", 0.4987, 0.3321, 0.5934], ["C", 0.6689, 0.6651, 0.5929], ["C", 0.8297, 0.9981, 0.5915], ["C", 0.6634, 0.1657, 0.5923], ["C", 0.8342, 0.5004, 0.5937], ["C", 0.0019, 0.8351, 0.5926], ["C", 0.0001, 0.3321, 0.5923], ["Si", 0.1664, 0.6663, 0.5513], ["Si", 0.3333, 0.001, 0.5512], ["Si", 0.1671, 0.167, 0.5514], ["Si", 0.3338, 0.4997, 0.5515], ["Si", 0.4999, 0.8332, 0.551], ["Si", 0.4992, 0.3326, 0.5512], ["Si", 0.6671, 0.666, 0.5511], ["Si", 0.8324, 0.9996, 0.5503], ["Si", 0.6656, 0.1662, 0.5508], ["Si", 0.8337, 0.5004, 0.5512], ["Si", 0.0001, 0.8333, 0.551], ["Si", 0.0002, 0.333, 0.5508], ["C", 0.1667, 0.5, 0.5371], ["C", 0.3333, 0.8333, 0.5371], ["C", 0.1667, 1.0, 0.5371], ["C", 0.3333, 0.3333, 0.5371], ["C", 0.5, 0.6667, 0.5371], ["C", 0.5, 0.1667, 0.5371], ["C", 0.6667, 0.5, 0.5371], ["C", 0.8333, 0.8333, 0.5371], ["C", 0.6667, 1.0, 0.5371], ["C", 0.8333, 0.3333, 0.5371], ["C", 0.0, 0.6667, 0.5371], ["C", 0.0, 0.1667, 0.5371], ["Si", 0.1667, 0.5, 0.4951], ["Si", 0.3333, 0.8333, 0.4951], ["Si", 0.1667, 1.0, 0.4951], ["Si", 0.3333, 0.3333, 0.4951], ["Si", 0.5, 0.6667, 0.4951], ["Si", 0.5, 0.1667, 0.4951], ["Si", 0.6667, 0.5, 0.4951], ["Si", 0.8333, 0.8333, 0.4951], ["Si", 0.6667, 1.0, 0.4951], ["Si", 0.8333, 0.3333, 0.4951], ["Si", 0.0, 0.6667, 0.4951], ["Si", 0.0, 0.1667, 0.4951], ["C", 0.1667, 0.6667, 0.4812], ["C", 0.3333, 0.0, 0.4812], ["C", 0.1667, 0.1667, 0.4812], ["C", 0.3333, 0.5, 0.4812], ["C", 0.5, 0.8333, 0.4812], ["C", 0.5, 0.3333, 0.4812], ["C", 0.6667, 0.6667, 0.4812], ["C", 0.8333, 0.0, 0.4812], ["C", 0.6667, 0.1667, 0.4812], ["C", 0.8333, 0.5, 0.4812], ["C", 0.0, 0.8333, 0.4812], ["C", 0.0, 0.3333, 0.4812], ["Si", 0.1667, 0.6667, 0.4394], ["Si", 0.3333, 0.0, 0.4394], ["Si", 0.1667, 0.1667, 0.4394], ["Si", 0.3333, 0.5, 0.4394], ["Si", 0.5, 0.8333, 0.4394], ["Si", 0.5, 0.3333, 0.4394], ["Si", 0.6667, 0.6667, 0.4394], ["Si", 0.8333, 0.0, 0.4394], ["Si", 0.6667, 0.1667, 0.4394], ["Si", 0.8333, 0.5, 0.4394], ["Si", 0.0, 0.8333, 0.4394], ["Si", 0.0, 0.3333, 0.4394], ["C", 1.0, 0.5, 0.4256], ["C", 0.1667, 0.8333, 0.4256], ["C", 0.0, 0.0, 0.4256], ["C", 0.1667, 0.3333, 0.4256], ["C", 0.3333, 0.6667, 0.4256], ["C", 0.3333, 0.1667, 0.4256], ["C", 0.5, 0.5, 0.4256], ["C", 0.6667, 0.8333, 0.4256], ["C", 0.5, 1.0, 0.4256], ["C", 0.6667, 0.3333, 0.4256], ["C", 0.8333, 0.6667, 0.4256], ["C", 0.8333, 0.1667, 0.4256], ["Si", 1.0, 0.5, 0.3837], ["Si", 0.1667, 0.8333, 0.3837], ["Si", 0.0, 0.0, 0.3837], ["Si", 0.1667, 0.3333, 0.3837], ["Si", 0.3333, 0.6667, 0.3837], ["Si", 0.3333, 0.1667, 0.3837], ["Si", 0.5, 0.5, 0.3837], ["Si", 0.6667, 0.8333, 0.3837], ["Si", 0.5, 1.0, 0.3837], ["Si", 0.6667, 0.3333, 0.3837], ["Si", 0.8333, 0.6667, 0.3837], ["Si", 0.8333, 0.1667, 0.3837], ["C", 0.1667, 0.6667, 0.3697], ["C", 0.3333, 0.0, 0.3697], ["C", 0.1667, 0.1667, 0.3697], ["C", 0.3333, 0.5, 0.3697], ["C", 0.5, 0.8333, 0.3697], ["C", 0.5, 0.3333, 0.3697], ["C", 0.6667, 0.6667, 0.3697], ["C", 0.8333, 0.0, 0.3697], ["C", 0.6667, 0.1667, 0.3697], ["C", 0.8333, 0.5, 0.3697], ["C", 0.0, 0.8333, 0.3697], ["C", 0.0, 0.3333, 0.3697], ["H", 0.1667, 0.6667, 0.346], ["H", 0.3333, 0.0, 0.346], ["H", 0.1667, 0.1667, 0.346], ["H", 0.3333, 0.5, 0.346], ["H", 0.5, 0.8333, 0.346], ["H", 0.5, 0.3333, 0.346], ["H", 0.6667, 0.6667, 0.346], ["H", 0.8333, 0.0, 0.346], ["H", 0.6667, 0.1667, 0.346], ["H", 0.8333, 0.5, 0.346], ["H", 0.0, 0.8333, 0.346], ["H", 0.0, 0.3333, 0.346], ["Si", 0.0012, 0.4981, 0.0031], ["Si", 0.1657, 0.8302, 0.999], ["Si", 0.0005, 0.9998, 0.9987], ["Si", 0.1697, 0.3321, 0.0019], ["Si", 0.3315, 0.6684, 0.0005], ["Si", 0.3344, 0.1664, 0.9999], ["Si", 0.498, 0.4999, 0.9994], ["Si", 0.665, 0.8341, 0.9972], ["Si", 0.4987, 0.002, 0.0009], ["Si", 0.6695, 0.3374, 0.9988], ["Si", 0.8309, 0.6643, 0.998], ["Si", 0.8339, 0.1681, 0.0003], ["C", 0.1669, 0.668, 0.0147], ["C", 0.3308, 0.9977, 0.0138], ["C", 0.1664, 0.1637, 0.0145], ["C", 0.334, 0.5026, 0.014], ["C", 0.5008, 0.8343, 0.0133], ["C", 0.5012, 0.3345, 0.0135], ["C", 0.6665, 0.6677, 0.0121], ["C", 0.8323, 0.9986, 0.0127], ["C", 0.6668, 0.169, 0.0132], ["C", 0.8343, 0.5021, 0.0138], ["C", 0.9986, 0.8313, 0.012], ["C", 0.0011, 0.3314, 0.0151], ["Si", 0.1671, 0.6677, 0.0561], ["Si", 0.3323, 0.9993, 0.0556], ["Si", 0.1662, 0.1654, 0.0558], ["Si", 0.3336, 0.5006, 0.0558], ["Si", 0.5006, 0.8333, 0.0554], ["Si", 0.5002, 0.3335, 0.0553], ["Si", 0.6668, 0.6671, 0.0548], ["Si", 0.8329, 0.9992, 0.055], ["Si", 0.6666, 0.1674, 0.0554], ["Si", 0.8329, 0.5007, 0.0556], ["Si", 0.9996, 0.8327, 0.0549], ["Si", 0.0001, 0.3324, 0.0563], ["C", 0.1667, 0.5, 0.0695], ["C", 0.3333, 0.8333, 0.0695], ["C", 0.1667, 1.0, 0.0695], ["C", 0.3333, 0.3333, 0.0695], ["C", 0.5, 0.6667, 0.0695], ["C", 0.5, 0.1667, 0.0695], ["C", 0.6667, 0.5, 0.0695], ["C", 0.8333, 0.8333, 0.0695], ["C", 0.6667, 1.0, 0.0695], ["C", 0.8333, 0.3333, 0.0695], ["C", 0.0, 0.6667, 0.0695], ["C", 0.0, 0.1667, 0.0695], ["Si", 0.1667, 0.5, 0.1115], ["Si", 0.3333, 0.8333, 0.1115], ["Si", 0.1667, 1.0, 0.1115], ["Si", 0.3333, 0.3333, 0.1115], ["Si", 0.5, 0.6667, 0.1115], ["Si", 0.5, 0.1667, 0.1115], ["Si", 0.6667, 0.5, 0.1115], ["Si", 0.8333, 0.8333, 0.1115], ["Si", 0.6667, 1.0, 0.1115], ["Si", 0.8333, 0.3333, 0.1115], ["Si", 0.0, 0.6667, 0.1115], ["Si", 0.0, 0.1667, 0.1115], ["C", 0.1667, 0.6667, 0.1254], ["C", 0.3333, 0.0, 0.1254], ["C", 0.1667, 0.1667, 0.1254], ["C", 0.3333, 0.5, 0.1254], ["C", 0.5, 0.8333, 0.1254], ["C", 0.5, 0.3333, 0.1254], ["C", 0.6667, 0.6667, 0.1254], ["C", 0.8333, 0.0, 0.1254], ["C", 0.6667, 0.1667, 0.1254], ["C", 0.8333, 0.5, 0.1254], ["C", 0.0, 0.8333, 0.1254], ["C", 0.0, 0.3333, 0.1254], ["Si", 0.1667, 0.6667, 0.1672], ["Si", 0.3333, 0.0, 0.1672], ["Si", 0.1667, 0.1667, 0.1672], ["Si", 0.3333, 0.5, 0.1672], ["Si", 0.5, 0.8333, 0.1672], ["Si", 0.5, 0.3333, 0.1672], ["Si", 0.6667, 0.6667, 0.1672], ["Si", 0.8333, 0.0, 0.1672], ["Si", 0.6667, 0.1667, 0.1672], ["Si", 0.8333, 0.5, 0.1672], ["Si", 0.0, 0.8333, 0.1672], ["Si", 0.0, 0.3333, 0.1672], ["C", 1.0, 0.5, 0.181], ["C", 0.1667, 0.8333, 0.181], ["C", 0.0, 0.0, 0.181], ["C", 0.1667, 0.3333, 0.181], ["C", 0.3333, 0.6667, 0.181], ["C", 0.3333, 0.1667, 0.181], ["C", 0.5, 0.5, 0.181], ["C", 0.6667, 0.8333, 0.181], ["C", 0.5, 1.0, 0.181], ["C", 0.6667, 0.3333, 0.181], ["C", 0.8333, 0.6667, 0.181], ["C", 0.8333, 0.1667, 0.181], ["Si", 1.0, 0.5, 0.2229], ["Si", 0.1667, 0.8333, 0.2229], ["Si", 0.0, 0.0, 0.2229], ["Si", 0.1667, 0.3333, 0.2229], ["Si", 0.3333, 0.6667, 0.2229], ["Si", 0.3333, 0.1667, 0.2229], ["Si", 0.5, 0.5, 0.2229], ["Si", 0.6667, 0.8333, 0.2229], ["Si", 0.5, 1.0, 0.2229], ["Si", 0.6667, 0.3333, 0.2229], ["Si", 0.8333, 0.6667, 0.2229], ["Si", 0.8333, 0.1667, 0.2229], ["C", 0.1667, 0.6667, 0.2369], ["C", 0.3333, 0.0, 0.2369], ["C", 0.1667, 0.1667, 0.2369], ["C", 0.3333, 0.5, 0.2369], ["C", 0.5, 0.8333, 0.2369], ["C", 0.5, 0.3333, 0.2369], ["C", 0.6667, 0.6667, 0.2369], ["C", 0.8333, 0.0, 0.2369], ["C", 0.6667, 0.1667, 0.2369], ["C", 0.8333, 0.5, 0.2369], ["C", 0.0, 0.8333, 0.2369], ["C", 0.0, 0.3333, 0.2369], ["H", 0.1667, 0.6667, 0.2606], ["H", 0.3333, 0.0, 0.2606], ["H", 0.1667, 0.1667, 0.2606], ["H", 0.3333, 0.5, 0.2606], ["H", 0.5, 0.8333, 0.2606], ["H", 0.5, 0.3333, 0.2606], ["H", 0.6667, 0.6667, 0.2606], ["H", 0.8333, 0.0, 0.2606], ["H", 0.6667, 0.1667, 0.2606], ["H", 0.8333, 0.5, 0.2606], ["H", 0.0, 0.8333, 0.2606], ["H", 0.0, 0.3333, 0.2606], ["O", 0.5343, 0.5005, 0.6442], ["Al", 0.176, 0.5067, 0.6605], ["Hf", 0.381, 0.3273, 0.9364], ["N", 0.7482, 0.6014, 0.7493], ["O", 0.8488, 0.1767, 0.9643], ["Hf", 0.8308, 0.5116, 0.7139], ["Al", 0.3307, 0.0011, 0.7757], ["O", 0.7238, 0.4336, 0.8103], ["N", 0.925, 0.5425, 0.913], ["N", 0.0003, 0.9982, 0.9595], ["Al", 0.3946, 0.6627, 0.8771], ["Al", 0.1264, 0.3072, 0.8181], ["Hf", 0.2435, 0.4443, 0.7276], ["O", 0.505, 0.0278, 0.8417], ["N", 0.2603, 0.8361, 0.7996], ["Al", 0.8359, 0.7808, 0.7711], ["Al", 0.5215, 0.3217, 0.6668], ["O", 0.4731, 0.9814, 0.6431], ["Al", 0.7124, 0.9822, 0.8811], ["O", 0.0508, 0.2769, 0.7522], ["Al", 0.1124, 0.577, 0.8427], ["N", 0.1385, 0.9649, 0.6907], ["N", 0.5786, 0.3844, 0.9083], ["N", 0.3341, 0.6652, 0.6456], ["O", 0.1062, 0.4018, 0.9189], ["O", 0.9969, 0.4743, 0.6438], ["O", 0.2045, 0.2684, 0.7059], ["O", 0.6327, 0.4765, 0.6934], ["N", 0.8996, 0.4466, 0.7547], ["O", 0.0071, 0.1408, 0.7994], ["Al", 0.7502, 0.4913, 0.9356], ["O", 0.3525, 0.0522, 0.9064], ["O", 0.6704, 0.3307, 0.6431], ["O", 0.6795, 0.6337, 0.8442], ["N", 0.3567, 0.8701, 0.6955], ["O", 0.4109, 0.56, 0.7014], ["O", 0.8197, 0.6605, 0.9602], ["Al", 0.8018, 0.5135, 0.7761], ["O", 0.5784, 0.7888, 0.8703], ["Al", 0.8198, 0.6049, 0.8294], ["Al", 0.8715, 0.2573, 0.7564], ["N", 0.2249, 0.0921, 0.7606], ["N", 0.1371, 0.2242, 0.8552], ["O", 0.488, 0.4948, 0.9632], ["Al", 0.6837, 0.6605, 0.6629], ["O", 0.4909, 0.9974, 0.9645], ["Hf", 0.5539, 0.0445, 0.7139], ["O", 0.1325, 0.792, 0.7435], ["O", 0.1635, 0.8238, 0.9613], ["O", 0.5964, 0.0197, 0.903], ["Al", 0.0207, 0.7933, 0.6677], ["Al", 0.3936, 0.8534, 0.8266], ["O", 0.3257, 0.6823, 0.9639], ["Al", 0.5919, 0.5363, 0.8824], ["Hf", 0.1338, 0.652, 0.7762], ["Al", 0.7838, 0.9378, 0.7203], ["O", 0.7742, 0.8544, 0.8], ["O", 0.9142, 0.0499, 0.692], ["Al", 0.3226, 0.0047, 0.6703], ["N", 0.9553, 0.6075, 0.8543], ["Al", 0.8217, 0.043, 0.8073], ["O", 0.0105, 0.6662, 0.6955], ["N", 0.9335, 0.9358, 0.7458], ["Al", 0.1066, 0.9411, 0.7311], ["Hf", 0.5778, 0.6003, 0.7258], ["O", 0.6089, 0.7942, 0.7454], ["Al", 0.3665, 0.2753, 0.7762], ["Al", 0.6511, 0.7909, 0.8321], ["Hf", 0.0071, 0.1916, 0.9397], ["Hf", 0.132, 0.5879, 0.9342], ["Al", 0.0583, 0.1151, 0.7625], ["N", 0.8739, 0.0286, 0.904], ["O", 0.7549, 0.0952, 0.7359], ["O", 0.1799, 0.3228, 0.9659], ["Hf", 0.4987, 0.8624, 0.9383], ["N", 0.388, 0.4821, 0.8756], ["O", 0.5096, 0.8001, 0.8071], ["O", 0.3076, 0.3337, 0.8089], ["N", 0.8518, 0.6885, 0.6465], ["Hf", 0.5324, 0.18, 0.8881], ["O", 0.4701, 0.1888, 0.7894], ["Al", 0.4549, 0.8308, 0.666], ["N", 0.3345, 0.1634, 0.9621], ["O", 0.909, 0.6907, 0.7955], ["Hf", 0.1258, 0.1389, 0.6731], ["O", 0.4106, 0.4262, 0.7526], ["O", 0.3359, 0.7068, 0.9097], ["O", 0.1723, 0.8503, 0.643], ["O", 0.0635, 0.4343, 0.868], ["O", 0.7983, 0.3305, 0.696], ["O", 0.15, 0.5275, 0.6985], ["O", 0.7646, 0.9917, 0.8433], ["O", 0.1632, 0.3414, 0.6448], ["Hf", 0.829, 0.8449, 0.9332], ["Hf", 0.6251, 0.2161, 0.8209], ["Al", 0.7969, 0.9999, 0.6612], ["O", 0.7403, 0.2844, 0.8632], ["Al", 0.2001, 0.7131, 0.7132], ["N", 0.8194, 0.1607, 0.6432], ["O", 0.9737, 0.0043, 0.6411], ["O", 0.6844, 0.3573, 0.9632], ["O", 0.1135, 0.4794, 0.81], ["N", 0.2841, 0.6499, 0.7511], ["Al", 0.9403, 0.6994, 0.8902], ["Al", 0.8235, 0.3171, 0.6586], ["Al", 0.34, 0.3135, 0.848], ["O", 0.7549, 0.6693, 0.9017], ["O", 0.4884, 0.1661, 0.6924], ["O", 0.2955, 0.7032, 0.8509], ["N", 0.1856, 0.2032, 0.912], ["O", 0.6716, 0.8232, 0.6426], ["N", 0.0361, 0.8901, 0.8998], ["N", 0.3374, 0.1748, 0.6482], ["Al", 0.1774, 0.3561, 0.8866], ["O", 0.7256, 0.7579, 0.6975], ["N", 0.6586, 0.8361, 0.9574], ["Hf", 0.187, 0.9912, 0.9352], ["O", 0.4633, 0.9682, 0.7554], ["Al", 0.0521, 0.0655, 0.885], ["Al", 0.4655, 0.799, 0.766], ["Al", 0.8994, 0.4356, 0.8781], ["O", 0.6317, 0.9431, 0.6871], ["O", 0.014, 0.4975, 0.9675], ["O", 0.7689, 0.1729, 0.795], ["O", 0.4712, 0.2595, 0.8516]]}, "definitions": "The barrier for holes is the channel's valence edge less the insulator's, and that for electrons is the insulator's conduction edge less the channel's. By our own rule, the glass's valence edge passes over one filled level for every 20 anions, which in oxides usually puts it 0.2 to 0.7 eV under the highest, and with nitrogen can put it further. Its conduction edge passes over up to as many empty levels that are spread over fewer than ten atoms.", "run_times": ["r²SCAN and HSE06 on the channel's crystal (8 atoms): 8 s on 16 vCPUs (Intel Xeon).", "melt, quench and vibrations of the glass with PET-MAD, 6 runs (122 atoms): 1,788 to 2,610 s each on 4 vCPUs (AMD EPYC, Intel Xeon).", "r²SCAN relaxation of the glass in the DFT code, 6 runs (122 atoms): 153 to 693 s each on 16 vCPUs (AMD EPYC).", "levels of the glass in the DFT code, once with HSE06 and twice with dielectric-dependent PBE0, 6 runs (122 atoms): 315 to 506 s each on 16 vCPUs (AMD EPYC).", "melt and quench of the insulator on the channel with PET-MAD, 10 runs (293 atoms): 1,330 to 4,044 s each on 16 vCPUs (AMD EPYC).", "r²SCAN relaxation of the stack in the DFT code, 10 runs (389 atoms): 214 to 770 s each on 16 vCPUs (AMD EPYC, Intel Xeon)."]}